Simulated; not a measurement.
{"formula": "Ba4ErRu3O12", "space_group": "Cm", "property": "surface energy and band edges", "of": {"face": "(1 1 -1)", "termination": "BaO, with BaO3 at 0.93 Å beneath it as cut"}, "method": {"name": "r²SCAN on a slab", "program": "our DFT code", "known_error": "Magnets with a gap are untested, and on ten faces of other crystals ionisation energies were on average 0.8 eV too low in r²SCAN and 0.4 eV off in HSE06, and up to 1.7 and 1.1 too low."}, "notes": ["The slab was started in the crystal's magnetic order, and no other was tried at the face.", "The moments are sizes, for each element's outermost atoms, however deep those lie. Each is within a sphere whose radius is about 0.4 of its atom's shortest bond, so a change in that bond at the face changes the value by that alone.", "The cut breaks 26.6 Ba–O (2.76 to 3.06 Å) and 3.3 Ru–O (1.92 Å) bonds per nm², for the two new faces together.", "The slab's atoms weren't shaken in DFT, so any distortion that orders the orbitals at the face may have been missed. In our tests with a U on six faces whose ions have a choice of orbitals, shaking lowered two surface energies, by 12 and 23%.", "The band edges leave out the 4f levels of Er, which may really lie in the gap and set the ionisation energy or the affinity.", "The slab is bare and stoichiometric. A learned potential (PET-OMat) chose its cut and starting positions, from which r²SCAN relaxed it, with its middle held. A reconstruction may have been missed.", "The remaining notes are on the crystal's structure and ground state.", "The crystal's structure is within 0.1 Å of space group C2/m.", "Er is calculated as trivalent, with its 4f electrons held in the core, so their moment and levels are left out. Its PAW file is pslibrary's, regenerated with an added f projector that was set by agreement with VASP.", "r²SCAN can choose the wrong magnetic order, or give one to a crystal that really has none."], "caution": "Some of these results are doubtful; see the notes after them.", "values": {"surface_energy_J_per_m2": 1.08, "ionisation_energy_eV": 3.46, "electron_affinity_eV": 3.07, "gap_at_face_eV": 0.39, "tensile_surface_stress_averaged_over_directions_N_per_m": 0.6, "outer_atoms_move_out_from_slab_middle_A": {"Ba": -0.19, "O": -0.17}, "moment_within_spheres_of_topmost_atoms_μB": {"Ru": 1.15}, "their_moment_within_spheres_in_the_crystal_μB": {"Ru": 1.29}}, "structure": {"cell": {"a": 10.201, "b": 5.865, "c": 10.196, "beta": 108.93}, "sites": [["Ba", "2a", 0, 0, 0], ["Ba", "2a", 0.1566, 0, 0.4639], ["Ba", "2a", 0.414, 0, 0.2439], ["Ba", "2a", 0.5737, 0, 0.7112], ["Er", "2a", 0.2865, 0, 0.8553], ["Ru", "2a", 0.6971, 0, 0.0945], ["Ru", "2a", 0.7857, 0, 0.3538], ["Ru", "2a", 0.876, 0, 0.6158], ["O", "2a", 0.0717, 0, 0.7168], ["O", "2a", 0.5009, 0, 0.9944], ["O", "2a", 0.6767, 0, 0.4904], ["O", "2a", 0.8966, 0, 0.2194], ["O", "4b", 0.1664, 0.2639, 0.2295], ["O", "4b", 0.2341, 0.2632, 0.9808], ["O", "4b", 0.339, 0.263, 0.7287], ["O", "4b", 0.4078, 0.2695, 0.4801]], "relaxed_in": "r²SCAN", "starting_structure": "a calculated one from the Materials Project", "slab": {"atoms": 200, "thickness_A": 23.9, "surface_cell": {"a": 11.77, "b": 11.76, "gamma": 60.5}}}, "ground_state": {"method": "r²SCAN", "program": "our DFT code", "energy_above_hull_meV_per_atom": 5, "magnetic_order_without_4f_moments": "antiferromagnetic", "kind_of_order_is_decided_in_this_method": false}, "notes_on_the_results": {"notes": ["A calculation of the band edges in HSE06 failed.", "The surface stress isn't converged with thickness: a thinner slab gives 1.0 N/m.", "Another cut of this face gives 0.99 J/m², as the mean of its two sides.", "Another cut of this face, which the learned potential puts about as low or lower, wasn't calculated to the end or failed a check.", "The remaining notes are on the crystal's structure and ground state.", "The crystal's relaxation began in space group R-3m with 20 atoms in the primitive cell, and didn't keep that symmetry.", "The magnetic order is undecided, since the states that were compared may fill their orbitals differently.", "Without a U, the gap in r²SCAN of a compound with moments on an open d shell can be several times too narrow.", "The ground state leaves out spin–orbit coupling, which is strong on Ru, and can change or remove the moments, and with them the order and any gap."]}, "run_times": {"this_property": ["The learned potential PET-OMat, first guess at the structure, which DFT may not use (40 atoms): 19 s on 4 vCPUs (AMD EPYC).", "The learned potential PET-OMat, screening and relaxations of candidate slabs, 5 runs: from 8 s (at most 96 atoms) to 11 min (at most 200 atoms, 10 faces) on 16 vCPUs (Intel Xeon), summing to 20 min.", "Our DFT code, r²SCAN single point, 21 runs (spin-polarised): from 71 s (40 atoms, 54 k-points) to 32 min (200 atoms, 9 k-points, cell with vacuum) on 16 vCPUs (Intel Xeon), summing to 4.1 h.", "Our DFT code, r²SCAN relaxation in a fixed cell, 10 runs (spin-polarised, cell with vacuum): from 7.5 min (120 atoms, 9 k-points, 8 steps) to 30 min (160 atoms, 4 k-points, 15 steps) on 16 vCPUs, summing to 2.8 h.", "Our DFT code, r²SCAN relaxation in a fixed cell, 2 runs (240 atoms, 4 k-points, spin-polarised, cell with vacuum, 8 steps): 15 to 21 min each on 32 vCPUs (Intel Xeon).", "Our DFT code, r²SCAN single point with band energies, 6 runs (spin-polarised): from 35 s (40 atoms, 12 k-points, bands at 1 k-point) to 65 min (200 atoms, 9 k-points, bands at 14 k-points, cell with vacuum) on 16 vCPUs (Intel Xeon), summing to 2.3 h.", "Our DFT code, r²SCAN single point with band energies, 2 runs (240 atoms, 6 k-points, bands at 14 k-points, spin-polarised, cell with vacuum): 28 to 39 min each on 32 vCPUs (Intel Xeon).", "Our DFT code, HSE06 single point with band energies (40 atoms, 12 k-points, bands at 1 k-point, spin-polarised): 12 min on 32 vCPUs (Intel Xeon).", "Our DFT code, HSE06 single point, with its SCF unconverged, 2 runs (120 atoms, 4 k-points, spin-polarised, cell with vacuum): 63 to 70 min each on 32 vCPUs (Intel Xeon).", "Our DFT code, HSE06 single point, out of memory, 2 runs (120 atoms, 4 k-points, spin-polarised, cell with vacuum): 2.0 to 3.0 min each on 16 vCPUs (Intel Xeon).", "Our DFT code, HSE06 single point, unfinished, 2 runs (80 atoms, 4 k-points, spin-polarised, cell with vacuum): 5.0 h each on 32 vCPUs (Intel Xeon).", "Together these used 607 vCPU-hours.", "These runs were for 7 cuts of its faces together."]}}